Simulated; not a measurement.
{"formula": "La2Fe14B", "space_group": "P4_2/mnm", "property": "relaxed structure and formation energy", "method": {"name": "r²SCAN", "program": "dft", "known_error": "On magnetic metals in our tests, it missed measured formation enthalpies by 0.08 eV per atom and volumes by 2% on average. Its competing phases and elements may have used any of our builds. Put on one zero, their energies agreed within 0.13 meV per atom in nine of ten, but about one magnetic run in fifty ended in another state."}, "notes": ["A learned potential took the relaxation's first steps, and DFT finished it. No distortion of lower symmetry was looked for, except any that an order of spins or orbitals brings, so the crystal may be unstable against one.", "The hull is built from a list of measured and predicted phases of these elements, in the same method. Most of those were relaxed by a learned potential and then loosely by DFT, which in a few left the potential's cell as it was.", "In our tests the cohesive energies of 22 transition metals missed by 0.4 eV per atom on average, and a compound carries its elements' errors in proportion.", "The states at the Fermi level are averaged over about 0.1 eV.", "A label such as La1 counts that element's sites, in the structure's order.", "Our list of phases has no other structure of this formula, so none was compared.", "r²SCAN puts the magnetic metals Cr, Fe and Co too low in energy beside many of their compounds, so one that has been made can seem unstable, most of all where that element is among its competing phases. In our tests, the formation energies of CoSb, Co₂P, Zr₂Co, HfCo₂, FeGe, FeSi and Cr₃Si lay about 0.1 to 0.2 eV per atom above measured ones, but those of Pt's alloys with Cr or Fe (CrPt₃, FePt, FePt₃ and Fe₃Pt) lay about as far below.", "r²SCAN can give a metal moments that are too large, or that the real one lacks, and can choose the wrong order."], "values": {"formation_energy_eV_per_atom": -0.006, "energy_above_hull_meV_per_atom": 39, "cohesive_energy_eV_per_atom": 4.67, "band_gap_eV": 0.0, "states_at_fermi_level_per_eV_per_atom": 0.45, "unenhanced_sommerfeld_coefficient_mJ_per_K2_per_mol_of_atoms": 1.06, "density_g_per_cm3": 7.43, "volume_Å3_per_atom": 14.07, "magnetic_order": "ferromagnetic", "kind_of_order_is_decided_in_this_method": true, "net_moment_μB_per_formula_unit": 33.94, "dimensions_of_bonding": 3, "is_polar": false, "nearest_neighbours_Å": {"Fe–B": 2.09, "Fe–Fe": 2.41, "La–B": 2.97, "La–Fe": 3.1}, "neighbours": {"La1": "1 B at 2.97 Å, 16 Fe at 3.13 to 3.40 Å and 3 La (1 at 3.45 and 2 at 3.76 Å)", "La2": "16 Fe at 3.10 to 3.34 Å, 2 B at 3.25 Å and 2 La at 3.76 Å", "Fe1": "8 Fe (4 at 2.53 and 4 at 2.62 Å) and 4 La (2 at 3.12 and 2 at 3.40 Å)", "Fe2": "2 B at 2.09 Å (94° apart), 9 Fe (6 at 2.49, 2 at 2.78 and 1 at 2.86 Å) and 2 La at 3.21 Å", "Fe3": "12 Fe at 2.64 to 2.78 Å and 2 La at 3.10 and 3.19 Å", "Fe4": "9 Fe at 2.41 to 2.75 Å and 3 La (1 at 3.34 and 2 at 3.35 Å)", "Fe5": "10 Fe at 2.41 to 2.67 Å and 2 La at 3.11 and 3.33 Å [icosahedron]", "Fe6": "1 B at 2.14 Å, 9 Fe at 2.46 to 2.75 Å and 2 La at 3.10 and 3.13 Å", "B": "6 Fe (2 at 2.09 and 4 at 2.14 Å) and 3 La (1 at 2.97 and 2 at 3.25 Å)"}, "lowest_mixture_of_other_formulas": [{"formula": "Fe", "share_of_atoms": 0.824}, {"formula": "La", "share_of_atoms": 0.103}, {"formula": "LaB4", "space_group": "P4/mbm", "share_of_atoms": 0.073, "formation_energy_eV_per_atom": -0.623, "structure_is_from": "the Materials Project"}], "energy_above_that_mixture_meV_per_atom": 39}, "measured": ["Measured: density 7.4 g/cm³.", "Measured on La2Fe14B (phase not stated): saturation moment per atom 1.8 μB (4.2 K, at 14 T).", "Measured on La2Fe14B (phase not stated): saturation moment per atom 1.8 μB (single crystal, 4.2 K).", "Measured on La2Fe14B (phase not stated): saturation moment per atom 1.82 μB (5 K, at 9 T)."], "structure": {"cell": {"a": 8.796, "c": 12.365}, "sites": [["La", "4f", 0.1385, 0.1385, 0], ["La", "4g", 0.2689, 0.7311, 0], ["Fe", "4c", 0, 0.5, 0], ["Fe", "4e", 0, 0, 0.3844], ["Fe", "8j", 0.1821, 0.1821, 0.2543], ["Fe", "8j", 0.4001, 0.4001, 0.2902], ["Fe", "16k", 0.0365, 0.6377, 0.1774], ["Fe", "16k", 0.068, 0.7258, 0.3709], ["B", "4f", 0.3777, 0.3777, 0]], "relaxed_in": "r²SCAN", "before_relaxation": {"source": "a calculated one from the Materials Project", "space_group": "P4_2/mnm", "cell": {"a": 8.79, "c": 12.262}, "sites": [["La", "4f", 0.141, 0.141, 0], ["La", "4g", 0.2686, 0.7314, 0], ["Fe", "4c", 0, 0.5, 0], ["Fe", "4e", 0, 0, 0.3865], ["Fe", "8j", 0.1818, 0.1818, 0.2542], ["Fe", "8j", 0.4018, 0.4018, 0.2924], ["Fe", "16k", 0.0371, 0.6394, 0.177], ["Fe", "16k", 0.0684, 0.7246, 0.3722], ["B", "4f", 0.3766, 0.3766, 0]]}}, "notes_on_the_results": {"notes": ["The formation energy is relative to double hcp La, ferromagnetic bcc Fe and α-rhombohedral B.", "The relaxed crystal is itself among the listed phases, one from the Materials Project, and the Materials Project or the COD lists a sample in its space group."]}, "run_times": {"relaxation_and_ground_state": ["r²SCAN single point, 31 runs: from 28 s (68 atoms, 36 k-points, light settings) to 9.6 min (136 atoms, 18 k-points, spin-polarised, light settings) on 16 vCPUs, summing to 69 min.", "r²SCAN relaxation, 4 runs (68 atoms, spin-polarised, 6 steps): from 1.9 min to 4.9 min (both of those: 36 k-points) on 16 vCPUs (Intel Xeon), summing to 15 min.", "r²SCAN single point with band energies (68 atoms, 96 k-points, bands at 45 k-points, spin-polarised): 6.2 min on 16 vCPUs (Intel Xeon).", "Together these used 24 vCPU-hours."]}}